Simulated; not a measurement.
{"series": "The resistivity of foreign atoms on the Al site 2d of Pd2Al3", "what_changes": "the foreign element", "about": "These values are gathered from the members' own records, and the series may have further members that aren't given here. A pair of members is compared in the methods that have both. The methods disagree on it if two put it in opposite orders, each by more than any stated margin, and it's otherwise too close to tell if one is within that margin. Signs are counted likewise. A percentage is null where the mean size is within the margin. Agreement between methods doesn't show that they're right.", "quantities": [{"quantity": "the added resistivity in the dilute limit, in µΩ·cm per at.%, as a mean over directions", "methods_and_checks": ["The cold residual resistivity of a lone relaxed defect, by plane-wave PAW DFT, with no spin–orbit coupling. This method passed its lab check on elemental metals. The main method differed from the measured residual resistivities of 67 solutes and vacancies, in 12 elemental metals, by 30% on average, where our limit for passing is 35%. The 6 vacancies were off by a factor of 1.6 on average (5 too high), and the 12 solutes in cobalt by a factor of 1.6 on average (11 too low). The worst was a magnetic solute, too low by a factor of 4.9 in r²SCAN, but within a quarter in three other functionals. The main method differed from 6 less certain values, among them Ru's only two, by a factor of 2.3 on average. We found no measurement for Rh, Ir or a compound."], "members": [{"member": "N in a hole 2.1 Å from a vacancy on the Al site 2d", "note": "In r²SCAN it's only metastable, since the same atoms are 0.69 eV lower as a pair: N at a vacancy of Pd, near Pd on the Al site 2d. Another form lies within 0.04 eV, and may be the real one.", "r²SCAN": 36.9, "PBEsol": 34.9, "RPBE": 34.8, "LAK": 38.3}, {"member": "O beside a vacancy on the Al site 2d", "note": "In r²SCAN it's only metastable, since the same atoms are 0.56 eV lower as a pair: O at a vacancy of Pd, near Pd on the Al site 2d.", "r²SCAN": 27.1, "PBEsol": 26.1, "RPBE": 26.1, "LAK": 27.9}, {"member": "Cl bound to a vacancy on the Al site 2d", "r²SCAN": 27.4, "PBEsol": 25.6, "RPBE": 25.8, "LAK": 28.8}], "agreement": {"margin": 0.1, "all methods": {"on_each_member's_sign": {"agree": 3, "disagree": 0}, "on_each_pair's_order": {"agree": 2, "disagree": 1}}, "PBEsol against r²SCAN": {"on_each_member's_sign": {"agree": 3, "disagree": 0}, "on_each_pair's_order": {"agree": 2, "disagree": 1}, "mean_difference": -1.6, "mean_absolute_difference_as_percent_of_the_mean_size": 5.3, "mean_absolute_difference_in_changes_between_members_as_percent_of_their_mean_size": 10.2}, "RPBE against r²SCAN": {"on_each_member's_sign": {"agree": 3, "disagree": 0}, "on_each_pair's_order": {"agree": 2, "disagree": 1}, "mean_difference": -1.57, "mean_absolute_difference_as_percent_of_the_mean_size": 5.1, "mean_absolute_difference_in_changes_between_members_as_percent_of_their_mean_size": 11.2}, "LAK against r²SCAN": {"on_each_member's_sign": {"agree": 3, "disagree": 0}, "on_each_pair's_order": {"agree": 3, "disagree": 0}, "mean_difference": 1.2, "mean_absolute_difference_as_percent_of_the_mean_size": 3.9, "mean_absolute_difference_in_changes_between_members_as_percent_of_their_mean_size": 6.1}}}]}